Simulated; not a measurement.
{"material": "NiGa on 3C-SiC(110)", "family": "contacts to silicon carbide", "design": {"semiconductor": "3C-SiC", "face": "(110)", "contact": "NiGa"}, "name": "NiGa on 3C-SiC(110)", "semiconductor": "3C-SiC", "semiconductor_face": "(110)", "contact": "NiGa", "contact_structure": "CsCl type", "contact_space_group": "Pm-3m", "spin": "none, so any magnetic order is left out", "terminating_element": null, "segregated_element": null, "method": "Periodic cells of alternating semiconductor and contact, each with two interfaces and its own orientation of the contact, which takes the strain. The learned potential PET-MAD chose each cell's endings and arrangement. Our DFT code then relaxed all but the semiconductor's middle in r²SCAN (PAW, 480 eV). A barrier joins r²SCAN's Fermi level to the bulk's HSE06 band edges through the electrostatic potential in that middle, with spin–orbit coupling in the valence edge. It and the interface energy are means of the cell's two interfaces. The interface energy is against the bulk semiconductor and the strained contact, whose strain energy is the learned potential's, at the chemical potentials given, which are in the middle of any range that is left free, and against the pure element for any added atoms. That with no reservoir has each cell at the potentials that favour it least, of those that the two crystals allow. A relaxation has settled once its forces are under 0.12 eV/Å and the next step promises under 0.03 eV, or once they are under 0.35 eV/Å and two steps have gained under 0.03 eV.", "check_against_measurements": {"summary": "This method failed its comparison with measurements on such contacts. Against 8 published barriers of cleanly laid or reacted contacts on bare 6H-SiC, it was 0.39 eV off (root mean square), and 0.18 eV too high on average. Seven more, on oxygen-covered 3C-SiC, were 0.71 eV too low. Over all 15, the difference between two contacts was 0.51 eV off, which is worse than the 0.41 eV of predicting none, and had the right sign in only 12 of 23 pairs that differ by 0.2 eV or more. Most compounds, and interface energies, are unchecked. The calculated gaps are 0.11 to 0.14 eV under the measured ones in Hara's thesis (Kyoto University). So these values are this method's, and aren't known to be a real contact's.", "properties": {}}, "notes": ["with one cell, the barrier is that of the arrangement found, and another search could give a different one", "every interface is clean and at 0 K; the search lets the outer 3 to 4 Å of each crystal mix, which for a reactive metal can take up most or all of the contact, as that may be only 11 Å thick", "the search is short and can miss the lowest arrangement, and the barriers have no image lowering or band bending", "the k-mesh is shifted to leave out the zone's centre, so states at a band's very edge aren't sampled; a negative barrier means that the Fermi level lies in the band, and its size is rough", "VASP supplied the band edges' small steps from the k-mesh to the true extrema, and the spin–orbit shift"], "electron_barrier_eV": 0.47, "hole_barrier_eV": 1.75, "hse06_band_gap_eV": 2.22, "interface_energy_J_per_m2": 1.88, "interface_energy_with_no_reservoir_J_per_m2": 2.41, "values_are": "means over the cells", "cells_without_a_result": 0, "barrier_standard_error_eV": 0.27, "barrier_standard_error_is": "from the 0.27 eV by which such a contact's cells usually scatter", "chemical_potentials_against_the_elements_eV": {"Si": -0.36, "C": -0.36, "Ni": -0.36, "Ga": -0.36}, "cells": [{"contact_face": "(100)", "contact_strains_percent": [7.0, 0.9], "area_angstrom2": 53.6, "formula": "C53Ga30Ni37Si56", "electron_barrier_eV": 0.47, "hole_barrier_eV": 1.75, "interface_energy_J_per_m2": 1.88, "rough_electron_barriers_at_the_semiconductors_upper_and_lower_faces_from_the_field_in_its_middle_eV": [0.7, 0.24], "k_mesh": [4, 4, 1], "largest_force_eV_per_angstrom": 0.044, "relaxation_settled": true, "thickest_mixed_layer_angstrom": 0.0, "contact_atoms": 67, "contact_atoms_over_3.6_angstrom_from_the_semiconductors": 42, "structure_from_the_learned_potential": {"lattice_angstrom": [[6.157, 0.0, 0.0], [0.0, 8.707, 0.0], [-1.59, -0.542, 36.42]], "species": ["Ni", "Ni", "Ni", "Ni", "Ni", "Ni", "Ga", "Ga", "Ga", "Ga", "Ga", "Ga", "Ni", "Ni", "Ni", "Ni", "Ni", "Ni", "Ni", "Si", "Si", "C", "C", "Si", "Si", "C", "Si", "C", "C", "Si", "C", "Si", "C", "Si", "Si", "C", "Si", "C", "Si", "C", "Si", "C", "Si", "C", "Si", "C", "Si", "C", "Si", "C", "Si", "C", "Si", "C", "Si", "C", "Si", "C", "Si", "C", "Si", "C", "Si", "C", "Si", "C", "Si", "C", "Si", "C", "Si", "C", "Si", "C", "Si", "C", "Si", "C", "Si", "C", "Si", "C", "Si", "C", "Si", "C", "Si", "C", "Si", "C", "Si", "C", "Si", "C", "Si", "C", "Si", "C", "Si", "Si", "C", "C", "C", "C", "Si", "Si", "C", "C", "Si", "Si", "Si", "Si", "C", "C", "C", "C", "Si", "Si", "C", "C", "Si", "Si", "Si", "Si", "C", "C", "Si", "Si", "Ni", "Ni", "Ni", "Ni", "Ni", "Ni", "Ga", "Ga", "Ga", "Ga", "Ga", "Ga", "Ni", "Ni", "Ni", "Ni", "Ni", "Ni", "Ga", "Ga", "Ga", "Ga", "Ga", "Ga", "Ni", "Ni", "Ni", "Ni", "Ni", "Ni", "Ga", "Ga", "Ga", "Ga", "Ga", "Ga", "Ni", "Ni", "Ni", "Ni", "Ni", "Ni", "Ga", "Ga", "Ga", "Ga", "Ga", "Ga"], "cartesian_positions_angstrom": [[0.045, 3.325, -12.74], [3.127, 0.44, -12.758], [0.041, 0.445, -12.737], [3.141, 6.224, -12.712], [0.031, 6.206, -12.711], [3.138, 3.31, -12.717], [4.662, 7.733, -11.388], [1.62, 1.787, -11.346], [1.571, 7.752, -11.356], [4.628, 1.865, -11.319], [1.68, 4.796, -11.249], [4.588, 4.735, -11.23], [0.181, 3.32, -10.249], [0.058, 6.32, -10.12], [3.092, 6.37, -10.093], [3.179, 0.407, -9.935], [6.13, 0.438, -9.918], [2.9, 2.996, -9.683], [4.62, 4.493, -8.845], [1.312, 1.922, -8.578], [4.647, 1.946, -8.563], [0.023, 7.696, -8.487], [3.086, 7.686, -8.472], [1.552, 6.631, -8.385], [4.638, 6.692, -8.364], [6.073, 3.19, -8.337], [3.094, 4.367, -7.012], [1.551, 5.437, -6.947], [4.649, 5.455, -6.912], [3.057, 0.009, -6.928], [1.519, 1.071, -6.904], [6.144, -0.001, -6.91], [4.589, 1.058, -6.894], [0.034, 4.344, -6.896], [4.613, 6.535, -5.371], [3.08, 3.268, -5.442], [4.617, 2.177, -5.394], [3.072, 7.613, -5.39], [1.546, 6.526, -5.378], [6.16, 3.263, -5.37], [1.538, 2.179, -5.394], [6.156, 7.605, -5.385], [0.0, 0.0, -3.848], [4.618, 5.442, -3.848], [0.0, 4.354, -3.848], [4.618, 1.088, -3.848], [3.079, 0.0, -3.848], [1.539, 5.442, -3.848], [3.079, 4.354, -3.848], [1.539, 1.088, -3.848], [1.539, 2.177, -2.309], [0.0, 7.619, -2.309], [1.539, 6.531, -2.309], [0.0, 3.265, -2.309], [4.618, 2.177, -2.309], [3.079, 7.619, -2.309], [4.618, 6.531, -2.309], [3.079, 3.265, -2.309], [3.079, 4.354, -0.77], [1.539, 1.088, -0.77], [3.079, 0.0, -0.77], [1.539, 5.442, -0.77], [6.157, 4.354, -0.77], [4.618, 1.088, -0.77], [6.157, 0.0, -0.77], [4.618, 5.442, -0.77], [4.618, 6.531, 0.77], [3.079, 3.265, 0.77], [4.618, 2.177, 0.77], [3.079, 7.619, 0.77], [1.539, 6.531, 0.77], [0.0, 3.265, 0.77], [1.539, 2.177, 0.77], [0.0, 7.619, 0.77], [0.0, 0.0, 2.309], [4.618, 5.442, 2.309], [0.0, 4.354, 2.309], [4.618, 1.088, 2.309], [3.079, 0.0, 2.309], [1.539, 5.442, 2.309], [3.079, 4.354, 2.309], [1.539, 1.088, 2.309], [1.539, 2.177, 3.848], [0.0, 7.619, 3.848], [1.539, 6.531, 3.848], [0.0, 3.265, 3.848], [4.618, 2.177, 3.848], [3.079, 7.619, 3.848], [4.618, 6.531, 3.848], [3.079, 3.265, 3.848], [3.079, 4.356, 5.387], [1.54, 1.086, 5.386], [3.078, -0.004, 5.389], [1.539, 5.442, 5.398], [-0.0, 4.356, 5.386], [4.618, 1.085, 5.386], [0.0, -0.004, 5.388], [4.618, 5.443, 5.399], [1.539, 2.178, 6.92], [4.618, 2.177, 6.92], [0.0, 7.607, 6.926], [3.078, 7.607, 6.926], [-0.0, 3.274, 6.926], [3.079, 3.273, 6.926], [4.618, 6.528, 6.949], [1.539, 6.526, 6.949], [4.618, 1.065, 8.449], [1.54, 1.064, 8.449], [-0.0, 8.682, 8.458], [3.079, 8.682, 8.458], [0.0, 4.378, 8.461], [3.078, 4.377, 8.461], [1.539, 5.456, 8.522], [4.617, 5.455, 8.522], [0.001, 3.243, 9.929], [3.08, 3.243, 9.929], [4.619, 2.179, 9.954], [1.54, 2.178, 9.954], [0.0, 7.61, 10.03], [3.079, 7.61, 10.03], [1.539, 6.501, 10.149], [4.618, 6.501, 10.149], [-0.0, 0.128, 11.416], [3.078, 0.128, 11.416], [1.538, 1.188, 11.516], [4.616, 1.188, 11.516], [3.08, 4.063, 11.599], [0.002, 4.061, 11.6], [1.539, 5.489, 12.369], [4.62, 5.488, 12.369], [4.616, 2.754, 12.896], [1.538, 2.754, 12.897], [1.54, 8.676, 13.126], [4.619, 8.676, 13.126], [3.082, 7.011, 13.954], [0.003, 7.011, 13.956], [3.079, 4.23, 14.197], [-0.0, 4.231, 14.197], [0.0, 1.396, 14.343], [3.079, 1.396, 14.343], [4.615, 5.698, 15.505], [1.538, 5.7, 15.504], [4.615, 8.522, 15.626], [1.536, 8.522, 15.627], [1.537, 2.84, 15.652], [4.616, 2.84, 15.654], [-0.002, 7.101, 16.891], [-0.001, 4.276, 16.946], [-0.001, 1.317, 16.965], [3.078, 7.102, 16.891], [3.078, 4.276, 16.945], [3.079, 1.317, 16.965], [4.616, 5.692, 18.306], [4.615, 2.804, 18.309], [4.615, 8.552, 18.281], [1.536, 5.694, 18.304], [1.537, 2.802, 18.296], [1.536, 8.552, 18.28], [-0.002, 7.126, 19.647], [-0.0, 4.241, 19.66], [-0.003, 1.331, 19.637], [3.078, 7.13, 19.647], [3.076, 4.242, 19.656], [3.079, 1.326, 19.639], [4.614, 5.675, 21.025], [4.61, 2.793, 21.01], [4.624, 8.584, 20.985], [1.537, 5.677, 21.024], [1.538, 2.787, 20.984], [1.526, 8.589, 20.98], [-0.008, 7.126, 22.359], [0.005, 4.231, 22.387], [-0.003, 1.346, 22.34], [3.082, 7.138, 22.344], [3.071, 4.228, 22.384], [3.078, 1.338, 22.337]]}, "structure_relaxed_in_r2scan": {"lattice_angstrom": [[6.157, 0.0, 0.0], [0.0, 8.707, 0.0], [-1.581, -0.518, 36.371]], "species": ["Ni", "Ni", "Ni", "Ni", "Ni", "Ni", "Ga", "Ga", "Ga", "Ga", "Ga", "Ga", "Ni", "Ni", "Ni", "Ni", "Ni", "Ni", "Ni", "Si", "Si", "C", "C", "Si", "Si", "C", "Si", "C", "C", "Si", "C", "Si", "C", "Si", "Si", "C", "Si", "C", "Si", "C", "Si", "C", "Si", "C", "Si", "C", "Si", "C", "Si", "C", "Si", "C", "Si", "C", "Si", "C", "Si", "C", "Si", "C", "Si", "C", "Si", "C", "Si", "C", "Si", "C", "Si", "C", "Si", "C", "Si", "C", "Si", "C", "Si", "C", "Si", "C", "Si", "C", "Si", "C", "Si", "C", "Si", "C", "Si", "C", "Si", "C", "Si", "C", "Si", "C", "Si", "C", "Si", "Si", "C", "C", "C", "C", "Si", "Si", "C", "C", "Si", "Si", "Si", "Si", "C", "C", "C", "C", "Si", "Si", "C", "C", "Si", "Si", "Si", "Si", "C", "C", "Si", "Si", "Ni", "Ni", "Ni", "Ni", "Ni", "Ni", "Ga", "Ga", "Ga", "Ga", "Ga", "Ga", "Ni", "Ni", "Ni", "Ni", "Ni", "Ni", "Ga", "Ga", "Ga", "Ga", "Ga", "Ga", "Ni", "Ni", "Ni", "Ni", "Ni", "Ni", "Ga", "Ga", "Ga", "Ga", "Ga", "Ga", "Ni", "Ni", "Ni", "Ni", "Ni", "Ni", "Ga", "Ga", "Ga", "Ga", "Ga", "Ga"], "cartesian_positions_angstrom": [[0.068, 3.334, -12.707], [3.153, 0.426, -12.732], [0.007, 0.417, -12.704], [3.143, 6.222, -12.728], [0.01, 6.164, -12.697], [3.112, 3.264, -12.648], [4.662, 7.693, -11.376], [1.585, 1.758, -11.348], [1.564, 7.721, -11.352], [4.642, 1.866, -11.31], [1.706, 4.818, -11.253], [4.571, 4.726, -11.228], [0.208, 3.392, -10.227], [0.047, 6.281, -10.093], [3.114, 6.366, -10.083], [3.172, 0.373, -9.947], [6.126, 0.445, -9.89], [2.896, 2.941, -9.699], [4.518, 4.414, -8.773], [1.284, 1.907, -8.584], [4.681, 1.93, -8.594], [0.028, 7.681, -8.508], [3.092, 7.677, -8.482], [1.56, 6.614, -8.397], [4.639, 6.669, -8.367], [6.091, 3.224, -8.335], [3.09, 4.382, -6.973], [1.555, 5.45, -6.934], [4.662, 5.464, -6.896], [3.062, 0.002, -6.939], [1.519, 1.062, -6.912], [6.145, -0.015, -6.924], [4.598, 1.058, -6.91], [0.045, 4.358, -6.889], [4.614, 6.541, -5.365], [3.081, 3.265, -5.433], [4.62, 2.174, -5.402], [3.075, 7.618, -5.39], [1.545, 6.533, -5.375], [6.161, 3.265, -5.373], [1.537, 2.174, -5.399], [6.156, 7.611, -5.383], [0.0, 0.0, -3.848], [4.618, 5.442, -3.848], [0.0, 4.354, -3.848], [4.618, 1.088, -3.848], [3.079, 0.0, -3.848], [1.539, 5.442, -3.848], [3.079, 4.354, -3.848], [1.539, 1.088, -3.848], [1.539, 2.177, -2.309], [0.0, 7.619, -2.309], [1.539, 6.531, -2.309], [0.0, 3.265, -2.309], [4.618, 2.177, -2.309], [3.079, 7.619, -2.309], [4.618, 6.531, -2.309], [3.079, 3.265, -2.309], [3.079, 4.354, -0.77], [1.539, 1.088, -0.77], [3.079, 0.0, -0.77], [1.539, 5.442, -0.77], [6.157, 4.354, -0.77], [4.618, 1.088, -0.77], [6.157, 0.0, -0.77], [4.618, 5.442, -0.77], [4.618, 6.531, 0.77], [3.079, 3.265, 0.77], [4.618, 2.177, 0.77], [3.079, 7.619, 0.77], [1.539, 6.531, 0.77], [0.0, 3.265, 0.77], [1.539, 2.177, 0.77], [0.0, 7.619, 0.77], [0.0, 0.0, 2.309], [4.618, 5.442, 2.309], [0.0, 4.354, 2.309], [4.618, 1.088, 2.309], [3.079, 0.0, 2.309], [1.539, 5.442, 2.309], [3.079, 4.354, 2.309], [1.539, 1.088, 2.309], [1.539, 2.177, 3.848], [0.0, 7.619, 3.848], [1.539, 6.531, 3.848], [0.0, 3.265, 3.848], [4.618, 2.177, 3.848], [3.079, 7.619, 3.848], [4.618, 6.531, 3.848], [3.079, 3.265, 3.848], [3.078, 4.356, 5.388], [1.539, 1.088, 5.386], [3.078, -0.004, 5.391], [1.539, 5.444, 5.397], [-0.0, 4.355, 5.389], [4.617, 1.087, 5.386], [-0.0, -0.003, 5.39], [4.618, 5.444, 5.398], [1.539, 2.179, 6.924], [4.617, 2.179, 6.924], [-0.001, 7.61, 6.926], [3.078, 7.61, 6.928], [-0.0, 3.273, 6.925], [3.078, 3.274, 6.924], [4.617, 6.527, 6.954], [1.539, 6.528, 6.954], [4.618, 1.07, 8.451], [1.538, 1.07, 8.451], [-0.001, 8.687, 8.461], [3.078, 8.688, 8.461], [-0.0, 4.376, 8.461], [3.078, 4.376, 8.461], [1.539, 5.457, 8.52], [4.617, 5.456, 8.52], [-0.0, 3.24, 9.932], [3.078, 3.241, 9.932], [4.617, 2.177, 9.966], [1.539, 2.177, 9.965], [-0.001, 7.614, 10.025], [3.078, 7.614, 10.024], [1.539, 6.507, 10.146], [4.617, 6.505, 10.146], [-0.002, 0.121, 11.425], [3.077, 0.12, 11.425], [1.538, 1.185, 11.529], [4.616, 1.184, 11.528], [3.076, 4.095, 11.581], [0.004, 4.09, 11.582], [1.536, 5.526, 12.321], [4.621, 5.516, 12.321], [4.617, 2.75, 12.874], [1.542, 2.749, 12.874], [1.538, 8.668, 13.126], [4.618, 8.679, 13.131], [3.08, 6.999, 13.924], [-0.002, 6.999, 13.925], [3.08, 4.248, 14.17], [-0.004, 4.245, 14.171], [0.004, 1.396, 14.319], [3.074, 1.392, 14.321], [4.616, 5.727, 15.448], [1.535, 5.722, 15.454], [4.62, 8.539, 15.636], [1.535, 8.529, 15.633], [1.543, 2.843, 15.627], [4.616, 2.831, 15.629], [-0.003, 7.084, 16.869], [-0.006, 4.292, 16.906], [0.001, 1.332, 16.948], [3.08, 7.088, 16.867], [3.084, 4.295, 16.905], [3.074, 1.324, 16.95], [4.612, 5.686, 18.313], [4.61, 2.807, 18.29], [4.624, 8.563, 18.28], [1.54, 5.677, 18.306], [1.545, 2.818, 18.278], [1.531, 8.559, 18.268], [-0.0, 7.121, 19.623], [-0.001, 4.249, 19.636], [-0.003, 1.338, 19.62], [3.075, 7.13, 19.617], [3.078, 4.245, 19.641], [3.079, 1.332, 19.625], [4.615, 5.678, 21.018], [4.626, 2.806, 20.988], [4.624, 8.58, 20.974], [1.542, 5.684, 21.001], [1.528, 2.794, 20.965], [1.528, 8.591, 20.953], [-0.007, 7.138, 22.335], [0.02, 4.235, 22.362], [-0.002, 1.341, 22.32], [3.082, 7.141, 22.308], [3.06, 4.212, 22.363], [3.079, 1.359, 22.316]]}}], "notes_on_the_results": {"notes": ["the search could add or remove atoms at the chemical potentials given, as if from a reservoir, and the interface energy includes what that gained; had the two crystals been their only source, with pure elements left over, the same cells would give 2.41 J/m², or less if those elements reacted in turn"]}, "run_times": ["structure search with the learned potential PET-MAD, 4 runs (76 to 176 atoms): 650 to 1,047 s each on 16 vCPUs (AMD EPYC).", "r²SCAN relaxation in our DFT code (176 atoms): 207 s on 16 vCPUs (AMD EPYC).", "r²SCAN single point in our DFT code (176 atoms): 1,135 s on 16 vCPUs (AMD EPYC)."]}